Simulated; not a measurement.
{"formula": "Rb4Cu3Br10", "space_group": "I4/mmm", "property": "magnetic ground state among collinear orders", "method": {"name": "r²SCAN+U+rVV10 (U = 3 eV on Cu)", "program": "dft", "known_error": "It can choose the wrong order, or give one to a crystal that really has none, and on three antiferromagnets of divalent Cu in our tests, r²SCAN with a U made the strongest coupling 1.3 to 1.9 times the measured one. Its competing phases and elements may have used any of our builds. Put on one zero, their energies agreed within 0.13 meV per atom in nine of ten, but about one magnetic run in fifty ended in another state."}, "notes": ["The moments are spins alone, and a site's is that within a sphere whose radius is about 0.4 of its atom's shortest bond.", "A label such as Cu1 counts that element's sites, in the structure's order."], "caution": "Some of these results are doubtful; see the notes after them.", "values": {"magnetic_order": "ferrimagnetic", "kind_of_order_is_decided_in_this_method": false, "net_moment_μB_per_formula_unit": 0.42, "magnetisation_T": 0.01, "site_moments_μB": {"Cu1": -0.09, "Cu2": 0.14, "Br3": 0.04, "Br4": 0.04}, "spin_polarisation_at_fermi_level_percent": -14, "list_of_orders": [{"order": "parallel spins", "energy_meV_per_magnetic_atom": 0}, {"order": "no moments", "energy_meV_per_magnetic_atom": 1.3}]}, "structure": {"cell": {"a": 5.094, "c": 37.173}, "sites": [["Rb", "4e", 0, 0, 0.3], ["Rb", "4e", 0, 0, 0.4321], ["Cu", "2a", 0, 0, 0], ["Cu", "4e", 0, 0, 0.1397], ["Br", "4c", 0, 0.5, 0], ["Br", "4e", 0, 0, 0.0682], ["Br", "4e", 0, 0, 0.2085], ["Br", "8g", 0, 0.5, 0.1359]], "relaxed_in": "r²SCAN+U+rVV10 (U = 3 eV on Cu)", "starting_structure": "a calculated one from the Alexandria database"}, "ground_state": {"method": "r²SCAN+U+rVV10", "program": "dft", "energy_above_hull_meV_per_atom": 18}, "notes_on_the_results": {"notes": ["By their coarse meshes of k-points, the list's energies can be several meV off.", "The polarisation is averaged over about 0.1 eV, and is negative since it favours the minority spin.", "The magnetic order is undecided, since the lowest states are too close to rank with confidence. One of them has no moments, and the values are for another. Spins are parallel out to 5.09 Å, and opposed in all of the Cu1–Cu2 pairs at 5.19 Å and in none of the Cu1–Cu1 pairs at 7.20 Å. The pairs that Br bridges at over 140° are Cu–Br–Cu at 5.09 Å (174 to 180°), all parallel; and Cu–Br–Cu at 5.19 Å (180°), all opposed.", "No state is clearly lower than this one, of those found from seven collinear starts. The list's distances and energies, per Cu, are from rougher runs with fewer k-points, on the structure relaxed from parallel spins. With the full k-points, and relaxed only where that promised a gain, the best other state whose large spins aren't parallel lies 3.9 meV per Cu higher. One rougher run, whose opposed spins are slight within the atomic spheres, ended 0.1 meV per Cu below parallel spins, and isn't counted among the other states.", "The crystal comes out as a metal with its U, which suits insulators: a U favours moments, and an order of charges or orbitals that would open a gap can be missed."]}}